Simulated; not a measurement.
{"subject": "A step of wet etching: the Si–O bond of Si(OH)₃–OSn(OH)₃, attacked in water by water, helped by H₃PO₄, with 3 further water molecules", "context": "The cluster is a free molecule that stands for one site of a silicate of Sn, with no lattice to hold it. A metal starts with at most four neighbours here, fewer than it has in many solids, and so may react far more easily than its film. Its levels include its uptake of water, which is taken to be fast, so they aren't like for like with a nonmetal's. It can take up only the case's own few waters, which it shares with any second metal, so it may still have too few. The etchant is met in hot phosphoric acid. Clusters and etchants are crossed systematically, so this needn't be a workable etch, and one step's rate isn't a film's etch rate.", "cluster_smiles": "[OH][Sn]([OH])([OH])[O:2][Si:1](O)(O)O", "etchant_smiles": "[OH2:3].OP(O)(O)=O", "numbered_atoms": "1 is the centre, 2 leaves it, and 3 or an atom like it attacks. Protons on N, O, S and halogens are free to move, so the names are of the starting forms.", "total_charge": 0, "method": {"search": "A learned potential (OrbMol-v2), with a correction for the solvent that we fitted to DFT, searched at random for the complexes, intermediates and saddles, with protons passing directly or by way of the other molecules. It kept only paths on which the named etchant breaks the named bond, though a water may bind the centre too, and which leave the cluster's other bonds whole. So an attack by another of the molecules, on another bond or on a capping group may be faster. It also left out structures with a further bridge to a metal, which can be much lower. Most of that search ran on a quicker network that we taught to copy the potential, which then refined the lowest. A second search tried more of the waters on each metal, and other ways of sharing them and their protons, at the minima and saddles of the likelier paths, and a third did so again at those that then seemed to decide the barrier. DFT converged those that seemed clearly lower, and ωB97M-V chose among them. B3LYP-D4 binds each of a metal's ligands about 10 kJ/mol more weakly than ωB97M-V. That, and its liking for H₃O⁺, were then allowed for in choosing those forms, the paths and the side wells. All structures are closed shells, so no path by way of radicals, or of the solid's own electrons and holes, was searched.", "structures_and_vibrations": "B3LYP-D4 in PySCF, in a C-PCM continuum of water with SMD's radii (but at least 2 Å for metals), then converged the lowest candidates, followed each saddle downhill to both its ends by relaxations in short steps, and gave the vibrations, by differences of its forces. Its basis is def2-SVP on H to F, and def2-TZVP on heavier atoms without the main groups' f functions, with diffuse functions on N, chalcogens and halogens. Every structure, vibration and energy here is from DFT or beyond. ", "energies": "Final energies are single points by PySCF, in the def2-TZVPD basis with density fitting, in SMD's continuum of water at 25 °C, with SMD18's radii for Br and I and at least 2 Å for each metal. Elements past Kr have def2's scalar-relativistic core potentials, and there is no other relativity, no spin–orbit coupling and no counterpoise correction. The second continuum is C-PCM, with 1.2 times the van der Waals radii (1.32 Å for H, and at least 2.4 Å for metals) and no surface tensions. The values in a vacuum are on the same structures. There most ions with two or more negative charges don't bind their last electrons, which only the basis holds in. CCSD(T) is a composite estimate of its basis limit in a vacuum, with ωB97M-V's solvation energy added: Hartree–Fock in quadruple zeta, MP2's correlation extrapolated from triple and quadruple zeta (both by PySCF), and Psi4's DLPNO-CCSD(T) less its local MP2 in triple zeta, with its normal cut-offs, but for a tight one on pairs and looser ones on triples. The bases are jun-cc-pV(n+d)Z for H, B to F and Al to Cl, cc-pwCVnZ for the d block, and aug-cc-pwCVnZ less its highest diffuse shell for the heavier p block, with core potentials from Cu on. The d block's outer cores and the heavier p block's d shells are correlated, and other cores are frozen. On 14 small reactions of ours, the local approximation was 0.014 eV (0.6% of their mean size) from canonical CCSD(T) on average, and at most 0.04 eV (3%), and bound every complex a little too weakly.", "charges_and_bond_orders": "Charges, Wiberg's bond orders (both in intrinsic atomic orbitals) and frontier levels are ωB97M-V's in SMD. Atoms are numbered by their lines in that point's own structure, and angles are in degrees.", "free_energies": "A free energy adds to each method's energy the zero-point and thermal terms of a rigid rotor and harmonic oscillator, with Grimme's free-rotor entropy for soft modes, at 1 mol/L. Each state is the lowest arrangement that was found for it, with no symmetry number or entropy of conformers, so values are for one bond. Changes of conformer and of hydrogen bonds, the moves of protons away from an intermediate's centre or within the reactants' and products' complexes, and a metal's uptake of water are all taken to be fast.", "barriers_and_rates": "The barrier is the largest rise in free energy along the path, from the separate reactants, their complex, or any intermediate that is reached before that rise's top. B3LYP-D4, with estimated thermal terms, judges which minima off the path are so reached. But where such a minimum seemed deep enough to raise the barrier, and its way in lay within about 30 kJ/mol of that top, ωB97M-V at 25 °C settles it for all methods. Every method's barrier is along the path that is lowest by ωB97M-V, which needn't be its own lowest. Rates are Eyring's, with no tunnelling or recrossing. The continuum is that of pure water at 25 °C at every temperature, which is a rough stand-in for a hot or concentrated bath, and its own entropy is counted in the energy. Bringing molecules together costs a gas's entropy here, so a barrier from the separate reactants probably grows too fast with temperature, by roughly 15 kJ/mol in 100 K, and these rates give no reliable activation energy."}, "known_errors": "These calculations missed their check against measurements, in every method. On 31 measured rates of molecules in water, ωB97M-V's barriers are 13 kJ/mol (17%) off on average, which is over a hundredfold in rate. It orders 49 of 53 clearly different pairs of molecules' rates rightly, but its differences are about as far off as the measured ones are large. Against 19 etch rates of Si, Ge and their compounds, each taken as one site's barrier, it's 27 kJ/mol (30%) off, and orders only 16 of 21 clear pairs rightly, so it doesn't predict selectivities. Its 22 activation energies are 30 kJ/mol (51%) too low on average. No molecule tested an oxidation, fluoride's attack on Si, or any bond of Si or Ge but Si–O, and nothing tested HfO₂, ZrO₂, a low-k film or any III–V compound but AlN. For Si–O bonds, ωB97M-V's barriers are 13 kJ/mol (19%) too high on average for four methylsiloxanes with H₃O⁺ and OH⁻, but 30 (30%) too low against six etch rates of silica. Water's own path also runs in such a bath, so a barrier above water's doesn't mean that this etchant slows the step. In our own tests, three new searches in place of the one, with an earlier and less thorough way of following them up, moved 102 barriers by 4 kJ/mol (6%) on average, 13 of them by over 10, and by at most 26. Converging and vibrating the structures again in a triple-zeta basis on every atom moved 21 smaller cases' barriers by 1.2 kJ/mol (1.4%) on average, and by at most 4. The forces leave out the grid's response. Adding it, on a finer grid, moved 34 structures' free energies by 0.3 kJ/mol on average (0.4% of a typical barrier), and by at most 3.", "separate_reactants": {"about": "The zero of every level is the cluster alone at 1 mol/L, and the etchant together with its waters at 1 mol/L, each in the continuum. Its metal has taken up no more water there, so the other levels include any that it then binds.", "cluster": {"centre": "Si2", "centre's_charge": 1.94, "centre's_neighbours": [{"atoms": "Si2–O5", "group": "O(Sn), which leaves", "length_ang": 1.633, "bond_order": 0.76, "charge": -1.03, "hydrogen_bonds_accepted": 0}, {"atoms": "Si2–O1", "group": "OH", "length_ang": 1.639, "bond_order": 0.75, "charge": -0.93, "hydrogen_bonds_accepted": 0, "angle_from_the_leaving_atom": 109}, {"atoms": "Si2–O3", "group": "OH", "length_ang": 1.637, "bond_order": 0.74, "charge": -0.92, "hydrogen_bonds_accepted": 0, "angle_from_the_leaving_atom": 111}, {"atoms": "Si2–O4", "group": "OH", "length_ang": 1.636, "bond_order": 0.74, "charge": -0.92, "hydrogen_bonds_accepted": 0, "angle_from_the_leaving_atom": 112}], "highest_filled_eV": -11.236, "lowest_empty_eV": -0.272}, "etchant_with_its_waters": {"molecules": "H₃PO₄ + 4 H₂O", "highest_filled_eV": -11.133}}, "mechanism": "associative: the centre takes a new group, and the bond breaks afterwards", "lowest_path_found": [{"point": "the reactants' complex", "molecules": "SiSnH₁₀O₉ + H₃PO₄ + 2 H₂O", "free_energy_at_25_C_kJ_per_mol": {"ωB97M-V": -50.7, "PBE0-D3(BJ)": -48.1, "r²SCAN-D4": -63.7, "LC-ωPBE-D3(BJ)": -51.8, "ωB97M-V in C-PCM": -49.6}, "energy_without_thermal_terms_by_ωB97M-V_kJ_per_mol": -132.5, "centre": "Si6", "centre's_charge": 1.92, "centre's_neighbours": [{"atoms": "Si6–O5", "group": "O(Sn), which leaves", "length_ang": 1.632, "bond_order": 0.76, "charge": -1.01, "hydrogen_bonds_accepted": 1}, {"atoms": "Si6–O7", "group": "OH", "length_ang": 1.626, "bond_order": 0.79, "charge": -0.94, "hydrogen_bonds_accepted": 0, "angle_from_the_leaving_atom": 111}, {"atoms": "Si6–O8", "group": "OH", "length_ang": 1.656, "bond_order": 0.69, "charge": -0.89, "hydrogen_bonds_accepted": 1, "angle_from_the_leaving_atom": 111}, {"atoms": "Si6–O9", "group": "OH", "length_ang": 1.634, "bond_order": 0.76, "charge": -0.94, "hydrogen_bonds_accepted": 0, "angle_from_the_leaving_atom": 110}]}, {"point": "saddle 1", "what": "Between the two ends of its descents, Si6–O17 forms.", "unstable_mode_per_cm": "97i", "that_mode_mostly_changes": ["Si6–O17"], "free_energy_at_25_C_kJ_per_mol": {"ωB97M-V": 18.2, "PBE0-D3(BJ)": 30.4, "r²SCAN-D4": 12.8, "LC-ωPBE-D3(BJ)": 23.5, "ωB97M-V in C-PCM": 27.7}, "energy_without_thermal_terms_by_ωB97M-V_kJ_per_mol": -79.4, "centre": "Si6", "centre's_charge": 1.88, "centre's_neighbours": [{"atoms": "Si6–O5", "group": "O(Sn), which leaves", "length_ang": 1.632, "bond_order": 0.74, "charge": -1.01, "hydrogen_bonds_accepted": 1}, {"atoms": "Si6–O7", "group": "OH", "length_ang": 1.649, "bond_order": 0.76, "charge": -0.9, "hydrogen_bonds_accepted": 0, "angle_from_the_leaving_atom": 119}, {"atoms": "Si6–O8", "group": "OH", "length_ang": 1.669, "bond_order": 0.69, "charge": -0.88, "hydrogen_bonds_accepted": 1, "angle_from_the_leaving_atom": 115}, {"atoms": "Si6–O9", "group": "OH", "length_ang": 1.709, "bond_order": 0.62, "charge": -0.88, "hydrogen_bonds_accepted": 1, "angle_from_the_leaving_atom": 98}, {"atoms": "Si6–O17", "group": "OH₂", "length_ang": 2.212, "bond_order": 0.24, "charge": -0.74, "hydrogen_bonds_accepted": 0, "angle_from_the_leaving_atom": 83}]}, {"point": "intermediate 1", "what": "an adduct", "molecules": "SiSnH₁₂O₁₀ + H₃PO₄ + H₂O", "free_energy_at_25_C_kJ_per_mol": {"ωB97M-V": 5.6, "PBE0-D3(BJ)": 12.4, "r²SCAN-D4": -7.3, "LC-ωPBE-D3(BJ)": 5.2, "ωB97M-V in C-PCM": 5.3}, "energy_without_thermal_terms_by_ωB97M-V_kJ_per_mol": -82.6, "centre": "Si6", "centre's_charge": 1.87, "centre's_neighbours": [{"atoms": "Si6–O5", "group": "O(Sn), which leaves", "length_ang": 1.639, "bond_order": 0.73, "charge": -1.01, "hydrogen_bonds_accepted": 1}, {"atoms": "Si6–O7", "group": "OH", "length_ang": 1.66, "bond_order": 0.74, "charge": -0.9, "hydrogen_bonds_accepted": 0, "angle_from_the_leaving_atom": 121}, {"atoms": "Si6–O8", "group": "OH", "length_ang": 1.686, "bond_order": 0.67, "charge": -0.88, "hydrogen_bonds_accepted": 1, "angle_from_the_leaving_atom": 116}, {"atoms": "Si6–O9", "group": "OH₂", "length_ang": 2.022, "bond_order": 0.33, "charge": -0.71, "hydrogen_bonds_accepted": 0, "angle_from_the_leaving_atom": 87}, {"atoms": "Si6–O17", "group": "OH", "length_ang": 1.741, "bond_order": 0.58, "charge": -0.86, "hydrogen_bonds_accepted": 1, "angle_from_the_leaving_atom": 95}], "imaginary_modes_counted_as_real_per_cm": ["45i"]}, {"point": "saddle 2", "what": "Between the two ends of its descents, H34 moves from O13 to O5.", "unstable_mode_per_cm": "600i", "that_mode_mostly_changes": ["O13–H34", "O5–H34"], "free_energy_at_25_C_kJ_per_mol": {"ωB97M-V": 17.5, "PBE0-D3(BJ)": 20.4, "r²SCAN-D4": 0.2, "LC-ωPBE-D3(BJ)": 15.6, "ωB97M-V in C-PCM": 17.0}, "energy_without_thermal_terms_by_ωB97M-V_kJ_per_mol": -69.3, "centre": "Si6", "centre's_charge": 1.89, "centre's_neighbours": [{"atoms": "Si6–O5", "group": "OH(Sn), which leaves", "length_ang": 1.668, "bond_order": 0.66, "charge": -0.93, "hydrogen_bonds_accepted": 0}, {"atoms": "Si6–O7", "group": "OH", "length_ang": 1.656, "bond_order": 0.75, "charge": -0.9, "hydrogen_bonds_accepted": 0, "angle_from_the_leaving_atom": 122}, {"atoms": "Si6–O8", "group": "OH", "length_ang": 1.681, "bond_order": 0.67, "charge": -0.87, "hydrogen_bonds_accepted": 1, "angle_from_the_leaving_atom": 114}, {"atoms": "Si6–O9", "group": "OH₂", "length_ang": 1.98, "bond_order": 0.35, "charge": -0.7, "hydrogen_bonds_accepted": 0, "angle_from_the_leaving_atom": 85}, {"atoms": "Si6–O17", "group": "OH", "length_ang": 1.731, "bond_order": 0.61, "charge": -0.88, "hydrogen_bonds_accepted": 1, "angle_from_the_leaving_atom": 93}], "other_changing_bonds": [{"atoms": "O5–H34", "length_ang": 1.181, "bond_order": 0.43}, {"atoms": "O13–H34", "length_ang": 1.234, "bond_order": 0.39}]}, {"point": "intermediate 2", "what": "an adduct", "molecules": "SiSnH₁₃O₁₀⁺ + H₂PO₄⁻ + H₂O", "free_energy_at_25_C_kJ_per_mol": {"ωB97M-V": 16.2, "PBE0-D3(BJ)": 21.8, "r²SCAN-D4": 3.8, "LC-ωPBE-D3(BJ)": 16.8, "ωB97M-V in C-PCM": 18.3}, "energy_without_thermal_terms_by_ωB97M-V_kJ_per_mol": -77.1, "centre": "Si6", "centre's_charge": 1.9, "centre's_neighbours": [{"atoms": "Si6–O5", "group": "OH(Sn), which leaves", "length_ang": 1.68, "bond_order": 0.63, "charge": -0.87, "hydrogen_bonds_accepted": 0}, {"atoms": "Si6–O7", "group": "OH", "length_ang": 1.644, "bond_order": 0.77, "charge": -0.9, "hydrogen_bonds_accepted": 0, "angle_from_the_leaving_atom": 123}, {"atoms": "Si6–O8", "group": "OH", "length_ang": 1.671, "bond_order": 0.68, "charge": -0.87, "hydrogen_bonds_accepted": 1, "angle_from_the_leaving_atom": 111}, {"atoms": "Si6–O9", "group": "OH₂", "length_ang": 2.09, "bond_order": 0.3, "charge": -0.72, "hydrogen_bonds_accepted": 0, "angle_from_the_leaving_atom": 83}, {"atoms": "Si6–O17", "group": "OH", "length_ang": 1.698, "bond_order": 0.64, "charge": -0.88, "hydrogen_bonds_accepted": 1, "angle_from_the_leaving_atom": 95}]}, {"point": "saddle 3", "what": "Between the two ends of its descents, H20 moves from O7 to O3.", "unstable_mode_per_cm": "476i", "that_mode_mostly_changes": ["O3–H20", "O7–H20"], "free_energy_at_25_C_kJ_per_mol": {"ωB97M-V": 3.7, "PBE0-D3(BJ)": 4.7, "r²SCAN-D4": -16.4, "LC-ωPBE-D3(BJ)": -1.0, "ωB97M-V in C-PCM": 1.0}, "energy_without_thermal_terms_by_ωB97M-V_kJ_per_mol": -80.2, "note": "By ωB97M-V, with the thermal terms, it lies under a neighbouring minimum, and so is no barrier from that side.", "centre": "Si6", "centre's_charge": 1.88, "centre's_neighbours": [{"atoms": "Si6–O5", "group": "OH(Sn), which leaves", "length_ang": 1.728, "bond_order": 0.58, "charge": -0.84, "hydrogen_bonds_accepted": 0}, {"atoms": "Si6–O7", "group": "OH₂", "length_ang": 1.828, "bond_order": 0.47, "charge": -0.77, "hydrogen_bonds_accepted": 0, "angle_from_the_leaving_atom": 87}, {"atoms": "Si6–O8", "group": "OH", "length_ang": 1.665, "bond_order": 0.73, "charge": -0.91, "hydrogen_bonds_accepted": 0, "angle_from_the_leaving_atom": 119}, {"atoms": "Si6–O9", "group": "OH", "length_ang": 1.68, "bond_order": 0.68, "charge": -0.88, "hydrogen_bonds_accepted": 1, "angle_from_the_leaving_atom": 116}, {"atoms": "Si6–O17", "group": "OH", "length_ang": 1.744, "bond_order": 0.58, "charge": -0.88, "hydrogen_bonds_accepted": 1, "angle_from_the_leaving_atom": 92}], "other_changing_bonds": [{"atoms": "O3–H20", "length_ang": 1.213, "bond_order": 0.41}, {"atoms": "O7–H20", "length_ang": 1.189, "bond_order": 0.43}]}, {"point": "intermediate 3", "what": "an adduct", "molecules": "SiSnH₁₃O₁₀⁺ + H₂PO₄⁻ + H₂O", "free_energy_at_25_C_kJ_per_mol": {"ωB97M-V": 0.6, "PBE0-D3(BJ)": 8.3, "r²SCAN-D4": -9.6, "LC-ωPBE-D3(BJ)": 0.6, "ωB97M-V in C-PCM": 6.4}, "energy_without_thermal_terms_by_ωB97M-V_kJ_per_mol": -94.6, "centre": "Si6", "centre's_charge": 1.89, "centre's_neighbours": [{"atoms": "Si6–O5", "group": "OH(Sn), which leaves", "length_ang": 1.849, "bond_order": 0.44, "charge": -0.84, "hydrogen_bonds_accepted": 0}, {"atoms": "Si6–O7", "group": "OH", "length_ang": 1.721, "bond_order": 0.64, "charge": -0.95, "hydrogen_bonds_accepted": 0, "angle_from_the_leaving_atom": 176}, {"atoms": "Si6–O8", "group": "OH", "length_ang": 1.696, "bond_order": 0.64, "charge": -0.85, "hydrogen_bonds_accepted": 1, "angle_from_the_leaving_atom": 86}, {"atoms": "Si6–O9", "group": "OH", "length_ang": 1.694, "bond_order": 0.66, "charge": -0.87, "hydrogen_bonds_accepted": 1, "angle_from_the_leaving_atom": 86}, {"atoms": "Si6–O17", "group": "OH", "length_ang": 1.682, "bond_order": 0.68, "charge": -0.87, "hydrogen_bonds_accepted": 1, "angle_from_the_leaving_atom": 85}]}, {"point": "saddle 4", "what": "Between the two ends of its descents, Si6–O5 breaks.", "unstable_mode_per_cm": "131i", "that_mode_mostly_changes": ["O5–Si6"], "free_energy_at_25_C_kJ_per_mol": {"ωB97M-V": 8.1, "PBE0-D3(BJ)": 17.4, "r²SCAN-D4": -1.7, "LC-ωPBE-D3(BJ)": 10.4, "ωB97M-V in C-PCM": 9.1}, "energy_without_thermal_terms_by_ωB97M-V_kJ_per_mol": -82.9, "centre": "Si6", "centre's_charge": 1.9, "centre's_neighbours": [{"atoms": "Si6–O5", "group": "OH(Sn), which leaves", "length_ang": 2.23, "bond_order": 0.23, "charge": -0.86, "hydrogen_bonds_accepted": 0}, {"atoms": "Si6–O7", "group": "OH", "length_ang": 1.674, "bond_order": 0.68, "charge": -0.86, "hydrogen_bonds_accepted": 1, "angle_from_the_leaving_atom": 79}, {"atoms": "Si6–O8", "group": "OH", "length_ang": 1.653, "bond_order": 0.71, "charge": -0.89, "hydrogen_bonds_accepted": 1, "angle_from_the_leaving_atom": 85}, {"atoms": "Si6–O9", "group": "OH", "length_ang": 1.683, "bond_order": 0.68, "charge": -0.94, "hydrogen_bonds_accepted": 0, "angle_from_the_leaving_atom": 174}, {"atoms": "Si6–O17", "group": "OH", "length_ang": 1.652, "bond_order": 0.73, "charge": -0.91, "hydrogen_bonds_accepted": 0, "angle_from_the_leaving_atom": 78}]}, {"point": "the products' complex", "molecules": "SnH₉PO₉ + SiH₄O₄ + 2 H₂O", "free_energy_at_25_C_kJ_per_mol": {"ωB97M-V": -56.1, "PBE0-D3(BJ)": -50.7, "r²SCAN-D4": -66.6, "LC-ωPBE-D3(BJ)": -54.9, "ωB97M-V in C-PCM": -57.4}, "energy_without_thermal_terms_by_ωB97M-V_kJ_per_mol": -141.4, "centre": "Si6", "centre's_charge": 1.95, "centre's_neighbours": [{"atoms": "Si6–O5", "group": "OH(Sn), which leaves", "length_ang": 6.2, "bond_order": 0, "charge": -0.95, "hydrogen_bonds_accepted": 0}, {"atoms": "Si6–O7", "group": "OH", "length_ang": 1.635, "bond_order": 0.74, "charge": -0.91, "hydrogen_bonds_accepted": 1}, {"atoms": "Si6–O8", "group": "OH", "length_ang": 1.645, "bond_order": 0.72, "charge": -0.89, "hydrogen_bonds_accepted": 1}, {"atoms": "Si6–O9", "group": "OH", "length_ang": 1.634, "bond_order": 0.75, "charge": -0.92, "hydrogen_bonds_accepted": 0}, {"atoms": "Si6–O16", "group": "OH", "length_ang": 1.629, "bond_order": 0.77, "charge": -0.91, "hydrogen_bonds_accepted": 0}]}], "barrier": {"at_25_C_kJ_per_mol": {"ωB97M-V": 68.9, "PBE0-D3(BJ)": 78.5, "r²SCAN-D4": 76.5, "LC-ωPBE-D3(BJ)": 75.3, "ωB97M-V in C-PCM": 77.3}, "range_over_the_methods_kJ_per_mol": 9.6, "that_range_as_percent_of_ωB97M-V's_barrier": 14, "by_ωB97M-V_it_runs": "from the reactants' complex to saddle 1", "its_parts_by_ωB97M-V_kJ_per_mol": {"energy_in_a_vacuum": 114.7, "the_continuum": -61.7, "zero_point_energy": 10.8, "thermal_enthalpy": -3.4, "minus_T_times_entropy": 8.5}, "the_same_rise_by_the_structures'_B3LYP-D4_kJ_per_mol": 79.9}, "rates": [{"celsius": 25, "barrier_by_ωB97M-V_kJ_per_mol": 68.9, "log10_of_the_rate_per_second_with_1_mol_per_L_of_etchant": {"ωB97M-V": 0.7, "PBE0-D3(BJ)": -1.0, "r²SCAN-D4": -0.6, "LC-ωPBE-D3(BJ)": -0.4, "ωB97M-V in C-PCM": -0.8}}, {"celsius": 80, "barrier_by_ωB97M-V_kJ_per_mol": 70.2, "log10_of_the_rate_per_second_with_1_mol_per_L_of_etchant": {"ωB97M-V": 2.5, "PBE0-D3(BJ)": 1.1, "r²SCAN-D4": 1.4, "LC-ωPBE-D3(BJ)": 1.5, "ωB97M-V in C-PCM": 1.2}}, {"celsius": 160, "barrier_by_ωB97M-V_kJ_per_mol": 72.9, "log10_of_the_rate_per_second_with_1_mol_per_L_of_etchant": {"ωB97M-V": 4.2, "PBE0-D3(BJ)": 3.1, "r²SCAN-D4": 3.3, "LC-ωPBE-D3(BJ)": 3.5, "ωB97M-V in C-PCM": 3.2}}], "another_path": {"mechanism": "associative: the centre takes a new group, and the bond breaks afterwards", "points": ["the reactants' complex", {"point": "saddle 5", "what": "Between the two ends of its descents, Si6–O17 forms and H25 moves from O17 to O14.", "unstable_mode_per_cm": "499i", "that_mode_mostly_changes": ["O17–H25", "O14–H25"], "free_energy_at_25_C_kJ_per_mol": {"ωB97M-V": 14.1, "PBE0-D3(BJ)": 16.9, "r²SCAN-D4": -4.3, "LC-ωPBE-D3(BJ)": 9.8, "ωB97M-V in C-PCM": 18.1}, "energy_without_thermal_terms_by_ωB97M-V_kJ_per_mol": -70.6, "centre": "Si6", "centre's_charge": 1.86, "centre's_neighbours": [{"atoms": "Si6–O5", "group": "O(Sn), which leaves", "length_ang": 1.664, "bond_order": 0.68, "charge": -1.01, "hydrogen_bonds_accepted": 1}, {"atoms": "Si6–O7", "group": "OH", "length_ang": 1.672, "bond_order": 0.73, "charge": -0.91, "hydrogen_bonds_accepted": 0, "angle_from_the_leaving_atom": 122}, {"atoms": "Si6–O8", "group": "OH", "length_ang": 1.702, "bond_order": 0.64, "charge": -0.88, "hydrogen_bonds_accepted": 1, "angle_from_the_leaving_atom": 115}, {"atoms": "Si6–O9", "group": "OH", "length_ang": 1.769, "bond_order": 0.53, "charge": -0.86, "hydrogen_bonds_accepted": 1, "angle_from_the_leaving_atom": 91}, {"atoms": "Si6–O17", "group": "OH", "length_ang": 1.851, "bond_order": 0.47, "charge": -0.8, "hydrogen_bonds_accepted": 1, "angle_from_the_leaving_atom": 88}], "other_changing_bonds": [{"atoms": "O14–H25", "length_ang": 1.154, "bond_order": 0.47}, {"atoms": "O17–H25", "length_ang": 1.26, "bond_order": 0.36}]}, {"point": "intermediate 4", "what": "an adduct", "molecules": "SiSnH₁₂O₁₀ + H₃PO₄ + H₂O", "free_energy_at_25_C_kJ_per_mol": {"ωB97M-V": 9.1, "PBE0-D3(BJ)": 12.0, "r²SCAN-D4": -8.9, "LC-ωPBE-D3(BJ)": 4.9, "ωB97M-V in C-PCM": 8.9}, "energy_without_thermal_terms_by_ωB97M-V_kJ_per_mol": -77.2, "centre": "Si6", "centre's_charge": 1.86, "centre's_neighbours": [{"atoms": "Si6–O5", "group": "O(Sn), which leaves", "length_ang": 1.67, "bond_order": 0.67, "charge": -1.0, "hydrogen_bonds_accepted": 1}, {"atoms": "Si6–O7", "group": "OH", "length_ang": 1.679, "bond_order": 0.72, "charge": -0.91, "hydrogen_bonds_accepted": 0, "angle_from_the_leaving_atom": 123}, {"atoms": "Si6–O8", "group": "OH", "length_ang": 1.708, "bond_order": 0.63, "charge": -0.88, "hydrogen_bonds_accepted": 1, "angle_from_the_leaving_atom": 114}, {"atoms": "Si6–O9", "group": "OH", "length_ang": 1.807, "bond_order": 0.51, "charge": -0.86, "hydrogen_bonds_accepted": 1, "angle_from_the_leaving_atom": 91}, {"atoms": "Si6–O17", "group": "OH", "length_ang": 1.79, "bond_order": 0.52, "charge": -0.85, "hydrogen_bonds_accepted": 1, "angle_from_the_leaving_atom": 91}]}, {"point": "saddle 6", "what": "Between the two ends of its descents, H34 moves from O13 to O5.", "unstable_mode_per_cm": "640i", "that_mode_mostly_changes": ["O13–H34", "O5–H34"], "free_energy_at_25_C_kJ_per_mol": {"ωB97M-V": 18.4, "PBE0-D3(BJ)": 20.6, "r²SCAN-D4": 0.0, "LC-ωPBE-D3(BJ)": 15.2, "ωB97M-V in C-PCM": 18.7}, "energy_without_thermal_terms_by_ωB97M-V_kJ_per_mol": -65.4, "centre": "Si6", "centre's_charge": 1.87, "centre's_neighbours": [{"atoms": "Si6–O5", "group": "OH(Sn), which leaves", "length_ang": 1.699, "bond_order": 0.61, "charge": -0.92, "hydrogen_bonds_accepted": 0}, {"atoms": "Si6–O7", "group": "OH", "length_ang": 1.677, "bond_order": 0.73, "charge": -0.91, "hydrogen_bonds_accepted": 0, "angle_from_the_leaving_atom": 124}, {"atoms": "Si6–O8", "group": "OH", "length_ang": 1.703, "bond_order": 0.64, "charge": -0.88, "hydrogen_bonds_accepted": 1, "angle_from_the_leaving_atom": 112}, {"atoms": "Si6–O9", "group": "OH", "length_ang": 1.793, "bond_order": 0.52, "charge": -0.87, "hydrogen_bonds_accepted": 1, "angle_from_the_leaving_atom": 89}, {"atoms": "Si6–O17", "group": "OH", "length_ang": 1.768, "bond_order": 0.56, "charge": -0.88, "hydrogen_bonds_accepted": 1, "angle_from_the_leaving_atom": 90}], "other_changing_bonds": [{"atoms": "O5–H34", "length_ang": 1.191, "bond_order": 0.42}, {"atoms": "O13–H34", "length_ang": 1.219, "bond_order": 0.41}]}, "intermediate 3", "saddle 4", "the products' complex"], "barrier_at_25_C_kJ_per_mol": {"ωB97M-V": 69.1, "PBE0-D3(BJ)": 68.7, "r²SCAN-D4": 63.8, "LC-ωPBE-D3(BJ)": 67.0, "ωB97M-V in C-PCM": 68.3}}, "net_reaction": {"about": "That bond's reaction with the neutral reagent, between separate molecules in the continuum with no explicit water, each at 1 mol/L but for water, which is pure. Against eight measured equilibria, ωB97M-V's net reactions are 28 kJ/mol (109%) too favourable for the four in which HF replaces a borate's OH, and 6 (47%) off on average for the rest.", "smiles": "O + O[Si](O)(O)[O][Sn]([OH])([OH])[OH] >> O[Si](O)(O)O + [OH][Sn]([OH])([OH])[OH]", "free_energy_at_25_C_kJ_per_mol": {"ωB97M-V": -6.4, "PBE0-D3(BJ)": -5.8, "r²SCAN-D4": -7.1, "LC-ωPBE-D3(BJ)": -4.6, "CCSD(T)": -5.3, "ωB97M-V in C-PCM": -5.3}, "energy_without_thermal_terms_by_ωB97M-V_kJ_per_mol": 20.4}, "other_saddles_or_held_points": {"about": "These are the structures' own B3LYP-D4 energies, with no thermal terms, above the reactants' complex. None is on the paths above.", "list": [{"between": ["the reactants' complex", "intermediate 2"], "is_a_saddle": true, "energy_kJ_per_mol": 92.1, "changing_bonds_ang": ["Si–O 2.06", "O–H 2.40"]}, {"between": ["the reactants' complex", "intermediate 3"], "is_a_saddle": true, "energy_kJ_per_mol": 93.3, "changing_bonds_ang": ["O–H 1.09", "Si–O 1.96", "O–H 1.35", "O–H 1.26", "O–H 1.17"]}]}, "starts_in_the_search": 9844, "series": ["Si(OH)₃ bound to a metal through O, in which what changes is the group that leaves", "Si(OH)₃–OSn(OH)₃ with each etchant"], "structures_ang": {"the separate cluster": ["O 0.504 0.751 -1.901", "Si 0.842 1.477 -0.471", "O 2.439 1.799 -0.317", "O 0.208 2.984 -0.417", "O 0.300 0.541 0.753", "Sn -0.671 -1.180 0.846", "O -0.505 -1.707 -1.067", "O -2.489 -0.993 1.578", "O 0.161 -2.402 2.144", "H 0.115 -0.151 -1.858", "H 3.061 1.056 -0.338", "H -0.752 3.082 -0.500", "H -1.252 -2.238 -1.394", "H -3.032 -0.382 1.050", "H 1.071 -2.635 1.892"], "the reactants' complex": ["O 2.256 -1.487 1.089", "Sn 1.080 0.341 0.848", "O 2.399 0.875 -0.592", "O 2.132 -3.315 -0.725", "O -0.236 -0.547 -0.458", "Si -0.178 -0.866 -2.058", "O -1.578 -0.480 -2.787", "O 0.053 -2.483 -2.334", "O 1.116 -0.121 -2.722", "O 0.046 -0.166 2.518", "O -4.532 0.983 1.402", "P -3.070 0.812 1.283", "O -2.706 -0.478 0.447", "O -2.383 2.032 0.553", "O -2.370 0.668 2.684", "O 0.128 2.148 0.860", "O 2.604 1.110 2.322", "O -2.609 1.934 -2.255", "H 2.199 -2.204 0.360", "H 3.272 0.474 -0.454", "H 1.402 -3.110 -1.358", "H -1.963 0.423 -2.612", "H -0.711 -3.075 -2.257", "H -2.077 2.655 -2.624", "H 3.142 1.858 2.006", "H 0.041 -1.124 2.672", "H 2.939 -3.340 -1.262", "H 0.531 2.773 0.237", "H 2.168 -1.939 1.945", "H -1.349 2.104 0.668", "H -1.396 0.340 2.645", "H -2.549 2.045 -1.281", "H 2.225 1.387 3.175", "H -1.751 -0.528 0.120", "H 1.722 0.303 -2.057"], "saddle 1": ["O 0.264 -0.830 2.225", "Sn 1.296 0.339 0.692", "O 2.356 1.238 -1.030", "O 2.046 -1.532 -0.167", "O -0.317 0.067 -0.505", "Si -0.440 -0.060 -2.127", "O -1.823 -0.683 -2.773", "O 0.479 1.038 -2.985", "O 0.623 -1.382 -2.331", "O 0.518 2.069 1.381", "O -4.138 0.857 2.450", "P -2.932 1.120 1.613", "O -2.278 -0.310 1.217", "O -3.086 1.922 0.343", "O -1.832 1.805 2.554", "O 1.190 -3.294 1.726", "O -1.768 1.695 -1.907", "O 2.954 0.444 1.801", "H 0.502 -1.798 2.187", "H 1.809 1.317 -1.860", "H 1.828 -2.312 0.406", "H -1.732 -1.597 -3.084", "H 0.076 1.915 -3.089", "H 0.985 -1.546 -3.214", "H -2.246 1.750 -1.021", "H 1.133 2.514 1.987", "H 1.574 -1.657 -1.051", "H 0.560 -3.991 1.478", "H -0.717 -0.767 2.132", "H 1.811 -3.712 2.344", "H -0.940 1.940 2.107", "H 3.628 -0.181 1.488", "H -2.469 1.722 -2.577", "H -1.656 -0.216 0.440", "H 2.740 2.115 -0.853"], "intermediate 1": ["O 1.015 -1.647 1.668", "Sn 1.595 -0.308 0.058", "O 2.127 1.007 -1.679", "O 1.943 -1.950 -1.112", "O -0.345 -0.395 -0.621", "Si -1.041 -0.070 -2.068", "O -2.294 -0.993 -2.648", "O -0.118 0.860 -3.130", "O 0.065 -1.589 -2.815", "O 1.032 1.381 1.069", "O -3.317 0.655 3.107", "P -2.295 0.775 2.045", "O -2.024 -0.607 1.335", "O -2.702 1.791 0.917", "O -0.926 1.278 2.646", "O 0.663 -0.569 3.994", "O -2.016 1.245 -1.476", "O 3.520 -0.288 0.665", "H 0.209 -2.159 1.484", "H 2.945 0.736 -2.132", "H 0.888 -1.801 -2.257", "H -3.171 -0.624 -2.469", "H -0.421 1.779 -3.201", "H 0.349 -1.491 -3.737", "H -2.408 1.568 -0.042", "H 1.780 1.831 1.493", "H 2.872 -2.014 -1.384", "H 0.212 -1.162 4.615", "H 0.889 -1.240 2.595", "H -0.003 0.111 3.750", "H -0.124 1.344 1.980", "H 3.718 0.472 1.235", "H -2.673 1.616 -2.083", "H -1.354 -0.567 0.570", "H 1.409 1.025 -2.372"], "saddle 2": ["O 0.330 -0.803 2.381", "Sn 1.422 0.213 0.808", "O 2.240 1.323 -0.925", "O 2.056 -1.569 0.007", "O -0.319 -0.168 -0.376", "Si -0.636 -0.075 -2.011", "O -1.595 -1.179 -2.790", "O 0.469 0.866 -2.860", "O 0.735 -1.491 -2.193", "O 0.565 1.931 1.462", "O -4.058 0.758 2.508", "P -2.866 0.969 1.650", "O -2.093 -0.314 1.248", "O -3.281 1.696 0.302", "O -1.845 1.927 2.394", "O 1.084 -3.276 1.938", "O -1.840 1.152 -1.806", "O 3.140 0.381 1.836", "H 0.524 -1.795 2.351", "H 3.164 1.104 -1.135", "H 1.356 -1.601 -1.396", "H -2.516 -0.901 -2.899", "H 0.128 1.739 -3.111", "H 1.277 -1.478 -2.999", "H -2.704 1.496 -0.504", "H 0.666 2.647 0.814", "H 3.025 -1.617 -0.039", "H 1.490 -2.906 1.118", "H -0.646 -0.705 2.234", "H 0.369 -3.857 1.632", "H -0.903 1.936 2.006", "H 3.150 1.204 2.350", "H -2.357 1.400 -2.587", "H -1.241 -0.222 0.361", "H 1.712 1.215 -1.768"], "intermediate 2": ["O 0.187 -0.750 2.360", "Sn 1.410 0.215 0.879", "O 2.276 1.301 -0.842", "O 1.972 -1.576 0.061", "O -0.361 -0.157 -0.422", "Si -0.684 0.072 -2.055", "O -1.509 -1.022 -2.963", "O 0.407 1.142 -2.730", "O 0.906 -1.263 -2.292", "O 0.535 1.948 1.415", "O -4.088 0.933 2.637", "P -2.912 1.061 1.733", "O -2.161 -0.221 1.357", "O -3.382 1.751 0.371", "O -1.868 2.062 2.400", "O 0.832 -3.271 1.940", "O -1.999 1.118 -1.813", "O 3.033 0.491 2.021", "H 0.332 -1.747 2.340", "H 3.140 0.961 -1.134", "H 1.407 -1.480 -1.443", "H -1.002 -1.788 -3.271", "H 0.036 2.021 -2.912", "H 1.568 -1.010 -2.955", "H -2.823 1.531 -0.430", "H 0.684 2.647 0.758", "H 2.938 -1.684 0.074", "H 1.279 -2.923 1.134", "H -0.790 -0.597 2.149", "H 0.100 -3.818 1.613", "H -0.941 2.025 1.995", "H 3.627 -0.276 1.986", "H -2.659 1.143 -2.521", "H -1.178 -0.164 0.211", "H 1.688 1.328 -1.652"], "saddle 3": ["O -1.685 0.356 -3.654", "Sn -0.666 0.603 -1.947", "O 1.145 -0.197 -2.610", "O -2.473 1.153 -0.870", "O 0.361 0.830 0.030", "Si 1.885 0.553 0.797", "O 2.614 0.558 -0.879", "O 2.816 1.866 1.224", "O 2.365 -1.051 0.932", "O -0.263 2.526 -2.353", "O -3.339 -0.676 3.076", "P -2.088 -0.611 2.084", "O -1.873 0.804 1.565", "O -2.354 -1.642 1.025", "O -0.850 -0.988 2.995", "O 1.020 -2.774 -0.759", "O 1.157 0.506 2.381", "O -1.106 -1.339 -1.217", "H -2.086 -0.525 -3.703", "H 1.968 0.152 -1.791", "H -2.756 2.064 -1.066", "H 3.502 0.172 -0.932", "H 3.338 2.255 0.507", "H 2.229 -1.424 1.817", "H -1.636 -1.414 -0.346", "H 0.291 2.918 -1.661", "H -2.369 1.074 0.149", "H -3.283 -0.067 3.833", "H 1.557 -2.213 -0.149", "H 0.793 -3.564 -0.245", "H -0.026 -0.421 2.794", "H -0.280 -1.914 -1.072", "H 1.066 1.363 2.821", "H -0.368 0.911 0.705", "H 1.394 0.159 -3.479"], "intermediate 3": ["O 0.315 -0.589 2.300", "Sn 1.424 0.429 0.761", "O 2.343 1.285 -0.989", "O 1.925 -1.494 -0.110", "O -0.268 0.236 -0.464", "Si -0.655 -0.108 -2.240", "O -1.127 -0.410 -3.867", "O 0.386 1.183 -2.594", "O 0.111 -1.599 -1.996", "O 0.699 2.152 1.536", "O -4.032 1.012 2.580", "P -2.848 1.058 1.676", "O -2.067 -0.233 1.441", "O -3.308 1.588 0.235", "O -1.850 2.167 2.241", "O 1.317 -3.096 1.981", "O -2.251 0.183 -1.794", "O 3.171 0.272 1.715", "H 0.555 -1.550 2.353", "H 1.641 1.378 -1.728", "H 1.809 -2.220 0.560", "H -0.429 -0.669 -4.485", "H 0.489 1.378 -3.538", "H 0.141 -2.188 -2.764", "H -2.905 1.100 -0.537", "H 0.875 2.911 0.956", "H 1.275 -1.681 -0.860", "H 2.018 -3.402 2.580", "H -0.685 -0.518 2.107", "H 0.735 -3.861 1.848", "H -0.900 2.138 1.909", "H 3.231 0.941 2.417", "H -2.884 0.069 -2.518", "H -1.022 -0.010 0.143", "H 2.770 2.149 -0.855"], "saddle 4": ["O -1.230 -1.007 -3.143", "Sn -0.491 -0.117 -1.504", "O 1.516 -0.149 -2.416", "O -2.250 0.322 -0.520", "O 0.555 0.832 -0.025", "Si 2.353 0.234 1.151", "O 3.022 0.437 -0.370", "O 1.567 -1.206 1.357", "O 3.730 -0.046 2.076", "O -0.560 1.881 -2.469", "O -2.765 -1.785 3.631", "P -1.779 -1.424 2.588", "O -1.983 0.016 1.995", "O -1.816 -2.433 1.381", "O -0.323 -1.446 3.207", "O -2.501 2.989 -1.109", "O 1.819 1.559 1.979", "O -0.169 -1.906 -0.538", "H -1.394 -0.378 -3.864", "H 1.763 -0.993 -2.831", "H -2.129 0.107 0.980", "H 3.979 0.283 -0.411", "H 0.974 -1.523 0.622", "H 4.150 -0.912 1.970", "H -1.181 -2.245 0.603", "H -0.744 1.877 -3.424", "H -3.000 -0.181 -0.877", "H -1.273 2.451 -2.034", "H -2.594 2.092 -0.706", "H -2.205 3.567 -0.389", "H 0.426 -1.315 2.553", "H 0.010 -2.658 -1.125", "H 2.355 1.766 2.760", "H -0.042 1.252 0.613", "H 2.208 0.056 -1.712"], "the products' complex": ["O 1.566 -2.485 1.531", "Sn 0.307 -1.859 -0.145", "O -0.892 -1.049 -1.794", "O 1.773 -0.497 -0.673", "O -1.259 -2.997 0.400", "Si 0.166 2.568 -1.934", "O 0.691 1.120 -2.481", "O -1.182 2.410 -1.004", "O 1.270 3.328 -0.999", "O 1.159 -3.250 -1.329", "O 1.461 1.332 1.089", "P 0.126 0.898 1.839", "O -0.420 -0.336 1.100", "O -0.882 2.095 1.618", "O 0.327 0.721 3.305", "O -0.106 3.441 -3.282", "O 0.728 -1.876 3.893", "O -3.016 0.415 -1.157", "H -3.408 0.298 -0.276", "H -0.418 -0.337 -2.284", "H 0.633 -4.065 -1.338", "H 1.256 0.572 -1.866", "H -1.875 1.728 -1.192", "H 1.816 -3.425 1.505", "H -1.770 -2.557 1.097", "H 1.474 2.888 -0.149", "H 2.629 -0.920 -0.847", "H -1.752 -0.622 -1.515", "H -1.056 2.291 0.652", "H 0.584 -0.898 3.783", "H -0.599 4.272 -3.218", "H 1.763 0.627 0.416", "H 1.430 -1.963 4.557", "H -3.761 0.422 -1.779", "H 1.237 -2.284 2.479"], "saddle 5": ["O 0.748 -1.563 1.865", "Sn 1.511 -0.086 0.486", "O 2.337 1.188 -1.130", "O 2.282 -1.798 -0.598", "O -0.144 -0.364 -0.633", "Si -0.394 -0.259 -2.274", "O -1.548 -1.182 -3.055", "O 0.573 0.880 -3.091", "O 0.823 -1.504 -2.586", "O 0.669 1.521 1.396", "O -4.075 0.601 2.019", "P -2.762 0.720 1.338", "O -2.270 -0.702 0.833", "O -2.711 1.679 0.129", "O -1.676 1.230 2.385", "O -0.419 -0.665 3.974", "O -1.642 1.069 -1.946", "O 3.295 -0.066 1.395", "H 0.129 -2.192 1.454", "H 3.264 0.996 -1.356", "H 1.779 -1.781 -1.515", "H -2.443 -0.814 -3.059", "H 0.159 1.752 -3.178", "H 1.120 -1.603 -3.501", "H -2.191 1.363 -0.852", "H 1.272 1.957 2.018", "H 3.239 -1.781 -0.769", "H -1.026 0.000 3.578", "H 0.289 -1.220 2.715", "H -0.994 -1.329 4.386", "H -0.744 1.388 1.985", "H 3.379 0.703 1.981", "H -2.203 1.358 -2.681", "H -1.432 -0.645 0.270", "H 1.809 1.149 -1.983"], "intermediate 4": ["O 0.663 -1.579 1.847", "Sn 1.476 -0.101 0.495", "O 2.327 1.197 -1.084", "O 2.211 -1.805 -0.609", "O -0.183 -0.325 -0.632", "Si -0.444 -0.173 -2.275", "O -1.588 -1.088 -3.095", "O 0.560 0.985 -3.028", "O 0.827 -1.413 -2.614", "O 0.665 1.510 1.433", "O -4.090 0.739 2.011", "P -2.765 0.818 1.356", "O -2.312 -0.587 0.796", "O -2.683 1.826 0.164", "O -1.672 1.284 2.406", "O -0.471 -0.679 3.977", "O -1.711 1.059 -1.992", "O 3.249 -0.125 1.429", "H 0.018 -2.171 1.422", "H 3.243 0.981 -1.331", "H 1.719 -1.733 -1.544", "H -1.230 -1.916 -3.444", "H 0.127 1.848 -3.118", "H 1.253 -1.349 -3.480", "H -2.255 1.485 -0.744", "H 1.271 1.912 2.076", "H 3.171 -1.815 -0.761", "H -1.060 0.009 3.597", "H 0.218 -1.236 2.704", "H -1.062 -1.332 4.383", "H -0.726 1.409 2.011", "H 3.360 0.663 1.985", "H -2.425 1.045 -2.646", "H -1.461 -0.542 0.236", "H 1.780 1.198 -1.930"], "saddle 6": ["O 0.290 -0.844 2.251", "Sn 1.362 0.294 0.727", "O 2.295 1.213 -1.026", "O 2.032 -1.533 -0.187", "O -0.355 0.026 -0.408", "Si -0.606 0.047 -2.089", "O -1.702 -0.934 -2.895", "O 0.422 1.161 -2.865", "O 0.683 -1.189 -2.251", "O 0.604 2.038 1.404", "O -4.079 1.024 2.405", "P -2.846 1.179 1.592", "O -2.144 -0.146 1.189", "O -3.139 1.964 0.250", "O -1.798 2.049 2.407", "O 1.041 -3.334 1.628", "O -1.886 1.247 -1.871", "O 3.031 0.404 1.818", "H 0.468 -1.824 2.171", "H 1.680 1.304 -1.823", "H 1.755 -2.329 0.334", "H -1.324 -1.778 -3.183", "H 0.012 2.032 -2.988", "H 1.124 -1.231 -3.111", "H -2.609 1.676 -0.580", "H 1.220 2.476 2.015", "H 1.525 -1.540 -1.100", "H 0.355 -3.971 1.368", "H -0.687 -0.718 2.138", "H 1.637 -3.820 2.222", "H -0.861 2.058 2.017", "H 3.680 -0.260 1.535", "H -2.563 1.219 -2.562", "H -1.293 -0.049 0.321", "H 2.675 2.091 -0.851"]}, "run_times": ["search by a learned potential (OrbMol-v2) plus a model of solvation (35 atoms): 912 s on 32 vCPUs (AMD EPYC).", "convergence of saddles, with the descents to their ends, by B3LYP-D4 in C-PCM water, in PySCF, 9 runs (35 atoms): 581 to 7,002 s each on 16 vCPUs (AMD EPYC, Intel Xeon).", "relaxation of the lowest candidates by B3LYP-D4 in C-PCM water, in PySCF, 8 runs (35 atoms): 599 to 1,226 s each on 16 vCPUs (AMD EPYC, Intel Xeon).", "search by a learned potential (OrbMol-v2) plus a model of solvation, 5 runs (15 to 35 atoms): 173 to 3,612 s each on 16 vCPUs (AMD EPYC, Intel Xeon).", "vibrations by B3LYP-D4 in C-PCM water, in PySCF, 28 runs (35 atoms): 693 to 2,865 s each on 32 vCPUs (AMD EPYC, Intel Xeon).", "def2-TZVPD single points in PySCF, in four functionals in SMD water, and in ωB97M-V also in C-PCM and a vacuum, 17 runs (35 atoms): 752 to 2,038 s each on 16 vCPUs (AMD EPYC, Intel Xeon).", "relaxation of the lowest candidates by B3LYP-D4 in C-PCM water, in PySCF, 3 runs (15 to 20 atoms): 146 to 231 s each on 8 vCPUs (AMD EPYC).", "vibrations by B3LYP-D4 in C-PCM water, in PySCF, 3 runs (15 to 20 atoms): 227 to 352 s each on 16 vCPUs (AMD EPYC, Intel Xeon).", "def2-TZVPD single points in PySCF, in four functionals in SMD water, and in ωB97M-V also in C-PCM and a vacuum, 6 runs (3 to 20 atoms): 18 to 464 s each on 4 vCPUs (AMD EPYC, Intel Xeon).", "search by a learned potential (OrbMol-v2) plus a model of solvation, 3 runs (3 to 9 atoms): 10 to 208 s each on 4 vCPUs (AMD EPYC).", "relaxation of the lowest candidates by B3LYP-D4 in C-PCM water, in PySCF, 3 runs (3 to 9 atoms): 17 to 108 s each on 4 vCPUs (AMD EPYC).", "vibrations by B3LYP-D4 in C-PCM water, in PySCF, 3 runs (3 to 9 atoms): 7 to 149 s each on 4 vCPUs (AMD EPYC, Intel Xeon)."]}